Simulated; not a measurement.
{"formula": "Rb2PdF6", "space_group": "Fm-3m", "property": "electric field gradients and quadrupole couplings", "method": {"name": "r²SCAN", "program": "dft", "known_error": "In our tests on 74 crystals, 83 quadrupole couplings of various elements lay typically 10% from the measured ones, and within 25% four times in five, though small ones can be far off."}, "notes": ["The gradients are for atoms at rest. Vzz is the tensor's principal value of largest size.", "The remaining notes are on the crystal's structure and ground state.", "In our tests on compounds of Rh, Ir, Pd, Pt or Au with oxygen or a halogen, the gap in r²SCAN was typically 30 to 50% narrower than HSE06's, which may itself be too wide."], "values": {"sites": {"Rb": {"Vzz_1e21_V_per_m2": 0.0}, "Pd": {"Vzz_1e21_V_per_m2": 0.0}, "F": {"Vzz_1e21_V_per_m2": 21.0, "asymmetry": 0.0, "Vzz_axis": "along ⟨100⟩ (towards a neighbouring Pd)"}}}, "structure": {"cell": {"a": 8.538}, "sites": [["Rb", "8c", 0.25, 0.25, 0.25], ["Pd", "4a", 0, 0, 0], ["F", "24e", 0.2246, 0, 0]], "relaxed_in": "r²SCAN", "starting_structure": "a calculated one from the Materials Project"}, "ground_state": {"method": "r²SCAN", "program": "dft", "energy_above_hull_meV_per_atom": 0, "magnetic_order": "none"}, "notes_on_the_results": {"notes": ["Among the atoms of F, Vzz lies along 3 different directions.", "By Löwdin's projections, F's p orbital along the axis of Vzz holds 1.65 electrons, and the two across it 1.98 each on average. These counts move charge from anions to cations, so they compare only between sites with like neighbours, and to about 0.03 electron. In our tests such counts followed large changes of a gradient, but not always those of about 10%."]}, "run_times": {"this_property": ["r²SCAN single point with electric field gradients (9 atoms, 6×6×6 k-mesh): 4 s on 4 vCPUs (AMD EPYC).", "r²SCAN single point (9 atoms, 6×6×6 k-mesh): 4 s on 4 vCPUs (AMD EPYC).", "Together these used 32 vCPU-seconds."]}}